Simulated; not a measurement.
{"formula": "K2CoPt2S4", "space_group": "C2/m", "property": "magnetic ground state among collinear orders", "method": {"name": "r²SCAN", "program": "dft", "known_error": "On insulators without a U in our tests, it told rightly whether a magnet has a net moment or is an antiferromagnet in 124 of 135, missed measured ordered moments by 0.4 μB on average, and gave an order to 9 of 22 that really have none. Its competing phases and elements may have used any of our builds. Put on one zero, their energies agreed within 0.13 meV per atom in nine of ten, but about one magnetic run in fifty ended in another state."}, "notes": ["The moments are spins alone, and a site's is that within a sphere whose radius is about 0.4 of its atom's shortest bond.", "A label such as Pt1 counts that element's sites, in the structure's order.", "The values with spin–orbit coupling rest on a further run, with no atom moved and the spins started along c. All the others leave it out.", "r²SCAN's large moments can open a gap in a chalcogenide or pnictide of Fe, Co or Ni that is really a metal, as FeSe is, though a real gap may also be over twice as wide."], "caution": "Some of these results are doubtful; see the notes after them.", "values": {"magnetic_order": "antiferromagnetic", "kind_of_order_is_decided_in_this_method": false, "net_moment_μB_per_formula_unit": 0.0, "site_moments_μB": {"Co": [1.02, -1.02], "Pt1": [0.04, -0.04]}, "with_spin_orbit": {"sizes_of_spin_moments_μB": {"Co": 1.02}}, "without_it_on_the_same_k_points": {"sizes_of_spin_moments_μB": {"Co": 1.02}}, "list_of_orders_from_another_structure_or_filling": [{"order": "the ground state's order (spins opposed in half of the Co–Co pairs at 5.88 Å and half at 7.31 Å)", "energy_meV_per_magnetic_atom": -2.0}, {"order": "spins opposed in none of the Co–Co pairs at 5.88 Å and all at 7.31 Å", "energy_meV_per_magnetic_atom": -0.2}, {"order": "parallel spins", "energy_meV_per_magnetic_atom": 0}, {"order": "spins opposed in all of the Co–Co pairs at 5.88 Å and none at 7.31 Å", "energy_meV_per_magnetic_atom": 4.4}]}, "structure": {"cell": {"a": 6.525, "b": 13.071, "c": 5.689, "beta": 120.36}, "sites": [["K", "4g", 0, 0.3433, 0], ["Co", "2a", 0, 0, 0], ["Pt", "2c", 0, 0, 0.5], ["Pt", "2d", 0, 0.5, 0.5], ["S", "8j", 0.1782, 0.1143, 0.3356]], "relaxed_in": "r²SCAN", "starting_structure": "a calculated one, made by putting other elements into a structure from the Materials Project or the Crystallography Open Database and relaxing it with the learned potential PET-OMat"}, "ground_state": {"method": "r²SCAN", "program": "dft", "energy_above_hull_meV_per_atom": 38}, "notes_on_the_results": {"notes": ["By their coarse meshes of k-points, the list's energies can be several meV off.", "The runs in the list of orders had another structure, spin state or filling of the orbitals than the ground state, so their energies don't measure the coupling of its spins.", "The crystal's relaxation began in space group Fmmm with 9 atoms in the primitive cell, and didn't keep that symmetry.", "The magnetic order is undecided, since the lowest states are too close to rank with confidence. One of them has a net moment of 1.0 μB per formula unit, and the values are for another. Spins are parallel out to 5.69 Å, and opposed in all of the Co–Co pairs at 6.12 Å and in all at 6.53 Å. The spins form alternating (1 −1 0) layers, 5.2 Å apart.", "This is the lowest state found from 11 collinear starts. The list's distances and energies, per Co, are from rougher runs with fewer k-points, on the structure to which parallel spins first relaxed. With the two compared states relaxed and with the full k-points, this state lies 1.0 meV per Co below parallel spins. The gap depends on the order: in r²SCAN and on the same k-points, another state, with a net moment of 1.0 μB per formula unit, has a gap that is 0.17 eV narrower. In the rougher runs, an opposed order at −2.0 meV per Co has a gap in r²SCAN that is 0.37 eV wider than parallel spins'. The list leaves out further states, from +4.8 up.", "Parallel spins gain 26 meV per Co by a distortion that changes the crystal's symmetry, to which an opposed order led, and the comparison allows for that."]}}